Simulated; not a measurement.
{"formula": "CaHf(SO4)3", "space_group": "R3c", "property": "surface energy and band edges", "of": {"face": "(1 1 -2 3)", "terminations": ["O, with HfO2 at 0.22 Å beneath it as cut", "Ca, with O at 0.22 Å beneath it as cut"]}, "method": {"name": "r²SCAN on a slab", "program": "dft"}, "notes": ["The slab's two sides differ, so its energy and stress are their means, and any pair of numbers is in the order of the terminations.", "The slab is bare and stoichiometric. A learned potential (PET-OMat) chose its cut.", "The values leave out spin–orbit coupling.", "The remaining notes are on the crystal's structure and ground state.", "The gap in r²SCAN is typically 20 to 30% too narrow, by our tests."], "caution": "Some of these results are doubtful; see the notes after them.", "structure": {"cell": {"a": 8.948, "c": 23.542}, "sites": [["Ca", "6a", 0, 0, -0.0015], ["Hf", "6a", 0, 0, 0.2103], ["S", "18b", 0.0702, 0.3718, 0.2763], ["O", "18b", 0.0279, 0.207, 0.5617], ["O", "18b", 0.0786, 0.2126, 0.2616], ["O", "18b", 0.0914, 0.4363, 0.6277], ["O", "18b", 0.194, 0.452, 0.3253]], "relaxed_in": "r²SCAN", "starting_structure": "a calculated one from the Materials Project", "slab": {"atoms": 170, "thickness_A": 19.4, "surface_cell": {"a": 9.4, "b": 15.5, "gamma": 74.0}}}, "values": {"mean_surface_energy_J_per_m2": null, "ionisation_energy_eV": null, "electron_affinity_eV": null}, "ground_state": {"method": "r²SCAN", "program": "dft", "energy_above_hull_meV_per_atom": 0, "magnetic_order": "none"}, "notes_on_the_results": {"notes": ["As cut, the slab has an electric field inside, from a polar cut or from charge that passes between its sides, and it wasn't relaxed. Another termination of this face needn't have one. Such a field tilts a slab's levels, and makes its energy depend on its thickness. So its figures are unreliable, and none is given as a value.", "The cut breaks 3.6 Ca–O (2.29 Å), 2.9 Hf–O (2.06 to 2.08 Å) and 0.7 S–O (1.51 Å) bonds per nm², for the two new faces together."], "on_the_method": {"known_error": "None applies, since it gives no value."}}, "run_times": {"this_property": ["The learned potential PET-OMat, first guess at the structure, which DFT may not use (34 atoms): 10 s on 4 vCPUs (Intel Xeon).", "The learned potential PET-OMat, screening and relaxations of candidate slabs, 6 runs: from 4.5 min (at most 128 atoms, 1 face) to 17 min (at most 200 atoms, 5 faces) on 16 vCPUs, summing to 64 min.", "r²SCAN single point, 17 runs: from 33 s (34 atoms, 42 k-points) to 11 min (170 atoms, 28 k-points, cell with vacuum) on 16 vCPUs, summing to 76 min.", "r²SCAN single point, 4 runs (34 atoms): from 27 s to 69 s (both of those: 36 k-points) on 4 vCPUs, summing to 3.3 min.", "r²SCAN relaxation in a fixed cell, 2 runs (4 k-points, cell with vacuum): 70 s (102 atoms, 6 steps) and 3.6 min (170 atoms, 8 steps) on 16 vCPUs (AMD EPYC).", "r²SCAN single point with band energies (170 atoms, 6 k-points, bands at 14 k-points, cell with vacuum): 8.4 min on 16 vCPUs (AMD EPYC).", "r²SCAN single point with band energies (34 atoms, 16 k-points, bands at 1 k-point): 16 s on 4 vCPUs (AMD EPYC).", "HSE06 single point (34 atoms, 16 k-points): 33 s on 16 vCPUs (AMD EPYC).", "Together these used 41 vCPU-hours.", "These runs were for 6 cuts of its faces together."]}}